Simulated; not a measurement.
{"formula": "LaYZr2", "space_group": "P4mm", "property": "magnetic ground state among collinear orders", "method": {"name": "r²SCAN", "program": "dft", "known_error": "On metals with no moment on V to Ni or in an f shell in our tests, it told rightly whether a magnet has a net moment or is an antiferromagnet in 4 of 7, gave moments to 7 of 18 that have no magnetic order, and made weak magnets' moments several times too large. Its competing phases and elements may have used any of our builds. Put on one zero, their energies agreed within 0.13 meV per atom in nine of ten, but about one magnetic run in fifty ended in another state."}, "notes": ["The moments are spins alone, and a site's is that within a sphere whose radius is about 0.4 of its atom's shortest bond.", "A label such as Zr2 counts that element's sites, in the structure's order."], "caution": "Some of these results are doubtful; see the notes after them.", "structure": {"cell": {"a": 3.889, "c": 7.787}, "sites": [["La", "1a", 0, 0, 0], ["Y", "1b", 0.5, 0.5, 0.3308], ["Zr", "1a", 0, 0, 0.5746], ["Zr", "1b", 0.5, 0.5, 0.7383]], "relaxed_in": "r²SCAN", "starting_structure": "a calculated one from the Alexandria database"}, "values": {"magnetic_order": "antiferromagnetic", "kind_of_order_is_decided_in_this_method": false, "net_moment_μB_per_formula_unit": 0.0, "site_moments_μB": {"Zr2": [0.17, -0.17]}, "list_of_orders": [{"order": "the ground state's order (spins opposed in half of the Zr2–Zr2 pairs at 3.89 Å and all at 7.79 Å)", "energy_meV_per_magnetic_atom": -0.9}, {"order": "spins opposed in half of the Zr2–Zr2 pairs at 3.89 Å and none at 7.79 Å", "energy_meV_per_magnetic_atom": -0.9}, {"order": "no moments", "energy_meV_per_magnetic_atom": 0}]}, "ground_state": {"method": "r²SCAN", "program": "dft", "energy_above_hull_meV_per_atom": 147}, "notes_on_the_results": {"notes": ["By their coarse meshes of k-points, the list's energies can be several meV off.", "The magnetic order is undecided, since the lowest states are too close to rank with confidence. The values are for one of them. Spins are opposed in half of the Zr2–Zr2 pairs at 3.89 Å and in all at 5.50 Å. The spins form alternating (101) layers, 3.5 Å apart. Only some starts reach its moments, and DFT often gives such a metal moments that the real one lacks, so this one's may not be real.", "This is the lowest state found from ten collinear starts. The list's distances and energies, per magnetic atom, are from rougher runs with fewer k-points, on the structure relaxed from parallel spins. With the full k-points, and relaxed only where that promised a gain, this state lies 0.9 meV per magnetic atom below the state without moments. Relaxing this order promised next to no gain, so its structure is the one to which the parallel start relaxed. The atoms that count as magnetic here are half of the Zr."]}}